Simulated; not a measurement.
{"formula": "La2GaSn", "space_group": "P2_1/m", "property": "Mössbauer parameters", "of": {"nucleus": "119Sn"}, "method": {"name": "r²SCAN", "program": "dft", "known_error": "In our tests its isomer shifts missed 27 measured ones by 0.12 mm/s on average, and its splittings were typically a quarter off, and too large for tin(II)."}, "notes": ["The parameters are for atoms at rest. Velocities are for the γ ray of 23.87 keV. The splitting has the sign of eQVzz, for the excited level's tabulated quadrupole moment Q of −132 mb (Stone, IAEA, INDC(NDS)-0833, 2021).", "The hyperfine field rests on the calculated magnetic order, leaves out its orbital and dipolar parts, and isn't given as a value. At Sb in Pd₂MnSb it was 15% too large (Phys. Rev. C 13, OSTI 7362589).", "The isomer shift is against CaSnO₃ or SnO₂, from the density at the nucleus by a straight line that is fitted to the measured shifts of 27 sites. How well it ranks similar crystals hasn't been tested.", "Spin–orbit coupling is left out, which can move the gradients at and beside Sn. In our tests it moved some heavy elements' by next to nothing, and Bi's in Bi₂Se₃ by over half.", "The gradients are those of the magnetic state, whose order, uneven filling of the orbitals or slight distortion can give a site a gradient or an asymmetry that the structure's symmetry forbids.", "Where the asymmetry is near 1, the signs and Vzz's axis say little.", "The remaining notes are on the crystal's structure and ground state.", "r²SCAN can give a metal moments that are too large, or that the real one lacks, and can choose the wrong order."], "caution": "The crystal's structure or ground state is in some doubt; see the notes after the results.", "structure": {"cell": {"a": 6.367, "b": 4.354, "c": 9.201, "beta": 108.06}, "sites": [["La", "2e", 0.202, 0.25, 0.4245], ["La", "2e", 0.7212, 0.25, 0.9349], ["Ga", "2e", 0.1373, 0.25, 0.7872], ["Sn", "2e", 0.6373, 0.25, 0.2857]], "relaxed_in": "r²SCAN", "starting_structure": "a calculated one from the Alexandria database"}, "values": {"sites": {"Sn": {"isomer_shift_mm_per_s": 1.87, "quadrupole_splitting_mm_per_s": 0.93, "Vzz_1e21_V_per_m2": -9.97, "asymmetry": 0.89, "Vzz_axis": "at 90° to its shortest bond (to Ga)", "contact_hyperfine_field_T": null}}}, "ground_state": {"method": "r²SCAN", "program": "dft", "energy_above_hull_meV_per_atom": 24, "magnetic_order": "ferromagnetic", "kind_of_order_is_decided_in_this_method": false}, "notes_on_the_results": {"notes": ["At Sn the calculation gives a contact hyperfine field of −4.8 T, counted as positive along the crystal's net spin moment.", "By Löwdin's projections, Sn's valence shell holds 1.30 s and 2.95 p electrons, of which the p orbital along the axis of Vzz holds 1.08 electrons, and the two across it 0.94 each on average. These counts move charge from anions to cations, so they compare only between sites with like neighbours, and to about 0.03 electron. In our tests an imbalance of under 0.2 electron followed the gradient poorly. In a few test crystals an s electron was worth about +3.6 mm/s of shift, and a p electron −0.4.", "The remaining notes are on the crystal's structure and ground state.", "The magnetic order is undecided, since the lowest states are too close to rank with confidence."]}, "run_times": {"this_property": ["r²SCAN single point with electric field gradients, 2 runs (8 atoms, spin-polarised): 91 s (792 k-points) and 2.6 min (1,680 k-points) on 16 vCPUs (AMD EPYC).", "r²SCAN single point (8 atoms, 360 k-points, spin-polarised): 55 s on 16 vCPUs (AMD EPYC).", "Together these used 81 vCPU-minutes."]}}